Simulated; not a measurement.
{"series": "Knocking atoms off a rearranged form of bare monoclinic HfO₂(001), then modified (O replaced by 2 F: 6 in the cell, or 5.7 per nm²), along the normal", "what_changes": "the kicked atoms", "about": "These values are gathered from the members' own records, and the series may have further members that aren't given here. A pair of members is compared in the methods that have both. The methods disagree on it if two put it in opposite orders, each by more than any stated margin, and it's otherwise too close to tell if one is within that margin. Signs are counted likewise. A percentage is null where the mean size is within the margin. Agreement between methods doesn't show that they're right.", "quantities": [{"quantity": "the least kick that takes it off, in eV", "methods_and_checks": ["Molecular dynamics in r²SCAN in VASP, on few k-points, with each threshold found to within 3%. Where surfaces are compared, each has one site, chosen for its few bonds to the host, and beside a foreign atom if any is. It needn't be the easiest site. A group's atoms all get the same velocity, and the threshold for a recoil of just one of them could be quite different. A sample was searched again in other functionals. Three thresholds in r²SCAN were checked against electron-beam damage. A threshold's largest part is the energy to free an atom, which was checked by 24 elements' cohesive energies, without zero-point or spin–orbit terms. In r²SCAN those are a mean of 0.36 eV (6%) off, and the differences between elements 0.51 eV (25%), of which 94% have the right sign. The three thresholds meet the marks that were set beforehand, and those differences miss theirs, of 20%. Neither check has a surface of this sort, so it's unchecked."], "members": [{"member": "F from atom 93, with 1 bond to Hf", "note": "Its own record lists doubts.", "r²SCAN": 7.82}, {"member": "HfF from atom 86, with 6 bonds to F and O", "note": "HfF₄ leaves. Its own record lists doubts.", "r²SCAN": 12.2, "PBEsol": 11.3, "RPBE": 8.73}, {"member": "HfF₄ from atom 86, with 6 bonds to Hf and O", "note": "Its own record lists doubts.", "r²SCAN": 11.4}]}, {"quantity": "the frozen removal energy, in eV", "methods_and_checks": ["In VASP, on few k-points. The energy to take the kicked atoms far away with every atom frozen, theirs and the slab's, as single points on the r²SCAN structure. The slab and the free atoms are each neutral, and each the lowest that a few starting spins led to. The other methods start from r²SCAN's electronic states, and only rVV10 has long-range dispersion. Nothing relaxes, so it's more than a desorption energy. It can't be measured."], "members": [{"member": "F from atom 93, with 1 bond to Hf", "note": "Its own record lists doubts.", "r²SCAN": 7.29, "r²SCAN+rVV10": 7.35, "PBEsol": 7.58, "RPBE": 6.98, "HSE06": 7.1}, {"member": "HfF from atom 86, with 6 bonds to F and O", "note": "Its own record lists doubts.", "r²SCAN": 20.83, "r²SCAN+rVV10": 21.21, "PBEsol": 20.3, "RPBE": 18.16, "HSE06": 21.08}, {"member": "HfF₄ from atom 86, with 6 bonds to Hf and O", "note": "Its own record lists doubts.", "r²SCAN": 10.67, "r²SCAN+rVV10": 11.26, "PBEsol": 9.97, "RPBE": 7.81, "HSE06": 10.28}], "agreement": {"margin": 0.1, "all methods": {"on_each_member's_sign": {"agree": 3, "disagree": 0}, "on_each_pair's_order": {"agree": 3, "disagree": 0}}, "r²SCAN+rVV10 against r²SCAN": {"on_each_member's_sign": {"agree": 3, "disagree": 0}, "on_each_pair's_order": {"agree": 3, "disagree": 0}, "mean_difference": 0.343, "mean_absolute_difference_as_percent_of_the_mean_size": 2.7, "mean_absolute_difference_in_changes_between_members_as_percent_of_their_mean_size": 3.9}, "PBEsol against r²SCAN": {"on_each_member's_sign": {"agree": 3, "disagree": 0}, "on_each_pair's_order": {"agree": 3, "disagree": 0}, "mean_difference": -0.313, "mean_absolute_difference_as_percent_of_the_mean_size": 3.9, "mean_absolute_difference_in_changes_between_members_as_percent_of_their_mean_size": 7.3}, "RPBE against r²SCAN": {"on_each_member's_sign": {"agree": 3, "disagree": 0}, "on_each_pair's_order": {"agree": 3, "disagree": 0}, "mean_difference": -1.95, "mean_absolute_difference_as_percent_of_the_mean_size": 15.1, "mean_absolute_difference_in_changes_between_members_as_percent_of_their_mean_size": 18.8}, "HSE06 against r²SCAN": {"on_each_member's_sign": {"agree": 3, "disagree": 0}, "on_each_pair's_order": {"agree": 3, "disagree": 0}, "mean_difference": -0.11, "mean_absolute_difference_as_percent_of_the_mean_size": 2.1, "mean_absolute_difference_in_changes_between_members_as_percent_of_their_mean_size": 4.7}}}]}